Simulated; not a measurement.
{"formula": "C16H16BrNO", "space_group": "P2_1", "property": "effective masses", "method": {"name": "r²SCAN+rVV10 without spin–orbit coupling or phonons, as the bare bands' conductivity masses, averaged over each edge's carriers at 300 K", "program": "The DFT code and BoltzTraP2 26.3.1"}, "notes": ["A carrier's mass is the harmonic mean over directions.", "The distance to the next band is the least at one k-point, among the states within 0.1 eV of the edge.", "Values are capped at 50 mₑ. A heavier mass is only rough, and the interpolation's noise can make it far too light.", "Coordinates of k are in the reciprocal axes of the conventional cell.", "The remaining notes are on the crystal's structure and ground state.", "In a crystal of molecules, the gap in r²SCAN+rVV10 was typically 35 to 45% narrower than by G₀W₀ in our tests."], "caution": "Some of these results are doubtful; see the notes after them.", "structure": {"cell": {"a": 6.682, "b": 9.632, "c": 10.451, "beta": 93.75}, "sites": [["C", "2a", 0.0222, 0, 0.3292], ["C", "2a", 0.0198, 0.9652, 0.03], ["C", "2a", 0.079, 0.1389, 0.3442], ["C", "2a", 0.1185, 0.9011, 0.409], ["C", "2a", 0.1494, 0.5204, 0.8962], ["C", "2a", 0.1526, 0.4572, 0.7615], ["C", "2a", 0.2262, 0.1774, 0.4377], ["C", "2a", 0.2656, 0.9394, 0.5027], ["C", "2a", 0.3193, 0.0782, 0.5178], ["C", "2a", 0.3209, 0.0456, 0.9233], ["C", "2a", 0.3347, 0.5313, 0.2123], ["C", "2a", 0.349, 0.4973, 0.7036], ["C", "2a", 0.3876, 0.9176, 0.8793], ["C", "2a", 0.398, 0.6592, 0.1686], ["C", "2a", 0.4306, 0.1654, 0.8989], ["C", "2a", 0.4399, 0.4109, 0.1882], ["H", "2a", 0.0061, 0.219, 0.2846], ["H", "2a", 0.0748, 0.793, 0.3994], ["H", "2a", 0.1082, 0.1637, 0.005], ["H", "2a", 0.1454, 0.6334, 0.8915], ["H", "2a", 0.1474, 0.3441, 0.7712], ["H", "2a", 0.2659, 0.2861, 0.4489], ["H", "2a", 0.2892, 0.4919, 0.9501], ["H", "2a", 0.3055, 0.8244, 0.8983], ["H", "2a", 0.3372, 0.8607, 0.5643], ["H", "2a", 0.3131, 0.7524, 0.1857], ["H", "2a", 0.3579, 0.6099, 0.6915], ["H", "2a", 0.3587, 0.4508, 0.6092], ["H", "2a", 0.381, 0.2644, 0.9347], ["H", "2a", 0.3883, 0.3114, 0.2216], ["H", "2a", 0.4331, 0.109, 0.5908], ["H", "2a", 0.4797, 0.4643, 0.7646], ["O", "2a", 0.0369, 0.8399, 0.0085], ["N", "2a", 0.15, 0.063, 0.9922], ["Br", "2a", 0.1029, 0.5217, 0.3077]], "relaxed_in": "r²SCAN+rVV10", "starting_structure": "a measured one from the Crystallography Open Database"}, "values": {"electron_mass_mₑ": 2.6, "electron_masses_by_direction_mₑ": {"along a": 0.93, "along b": 13, "normal to the ab plane": "over 50"}, "electron_density_of_states_mass_mₑ": 6.6, "effective_density_of_conduction_states_at_300_K_per_cm3": 4.2e+20, "conduction_bottom_at": "Γ", "distance_to_the_next_conduction_band_eV": 0.0, "hole_mass_mₑ": 4.3, "hole_masses_by_direction_mₑ": {"along a": 1.6, "along b": 26, "normal to the ab plane": "over 50"}, "hole_density_of_states_mass_mₑ": 6.0, "effective_density_of_valence_states_at_300_K_per_cm3": 3.7e+20, "valence_top_at": "zone-boundary point k = (0, 0, 0.5)", "distance_to_the_next_valence_band_eV": 0.0}, "ground_state": {"method": "r²SCAN+rVV10", "program": "dft", "energy_above_hull_meV_per_atom": 180, "magnetic_order": "none"}, "notes_on_the_results": {"notes": ["The conduction band comes within 0.02 eV of its bottom at the zone-boundary point k = (0, 0, 0.5) too.", "Electrons, whose edge lies at Γ: 0.93 mₑ along a, 12.8 along b and 280 normal to the ab plane, with a harmonic mean of 2.59. Their band comes within 0.02 eV of that edge at the zone-boundary point k = (0, 0, 0.5), where the gap counts as direct. Their density-of-states mass, with all bands and valleys, is 6.58 mₑ. At the edge's own wavevector, the next band lies 0.11 eV higher. Among the states within 0.1 eV of the edge, that vertical distance falls to zero.", "Holes, whose edge lies at the zone-boundary point k = (0, 0, 0.5): 1.57 mₑ along a, 26.1 along b and 58 normal to the ab plane, with a harmonic mean of 4.33. Their density-of-states mass, with all bands and valleys, is 6.00 mₑ. At the edge's own wavevector, the next band lies 0.06 eV lower. Among the states within 0.1 eV of the edge, that vertical distance falls to zero."], "on_the_method": {"known_error": "We have no test on crystals of molecules or on bands as narrow as its holes', whose masses depend strongly on the functional, and whose real carriers often hop as small polarons."}}, "run_times": {"this_property": ["r²SCAN+rVV10 single point with band energies, 5 runs (70 atoms, 16 k-points): from 35 s (bands at 28 k-points) to 4.7 min (bands at 320 k-points) on 16 vCPUs, summing to 11 min.", "BoltzTraP2, band interpolation and Boltzmann transport (70 atoms, 7 bands, 408 irreducible k-points): 4 s on 4 vCPUs (Intel Xeon).", "Together these used 3.0 vCPU-hours."]}}